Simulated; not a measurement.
{"fragment": "H", "formula": "H", "face": "Rh(211)", "about": "Part of a network of reactions for the thermal atomic layer deposition of Rh on itself. The slab was cut from the crystal at rev-vdW-DF2's lattice (a = 3.811 Å), and is 8.4 Å thick, with its lowest 50% of atoms held. It has (111) terraces three atoms wide, between (100) steps. In rev-vdW-DF2's tests of this slab with Cl, CO and an adatom, a finer k-mesh than the energies' moved an energy of adsorption by up to 0.02 eV (1.3%), a wider cell (where the site was the same) by 0.006 eV (0.4%), and more held layers by 0.03 eV (1.7%), where the percentages are of those energies' mean size. The clean slab has no moment in rev-vdW-DF2, but r²SCAN+rVV10 has a magnetic state that is 2 meV an atom lower, which isn't used.", "method": "Plane-wave PAW DFT. rev-vdW-DF2 made the structures and vibrations, from starts that learned potentials proposed, and r²SCAN+rVV10, optB88-vdW and RPBE are single points on those structures. optB88-vdW is close kin to rev-vdW-DF2, so their agreement shows little, and RPBE has no dispersion, so it binds large fragments too weakly. A star marks what is adsorbed. Each fragment is alone in its cell on a clean face, where a film that grows is crowded and rough. Energies are electronic, with no zero-point energy unless they say so. The slab is Rh72, with its lowest 36 atoms held, in a cell of 1.07 nm² by 22.5 Å, with a dipole correction. Its k-mesh is 2×2 shifted for structures and 3×3 for energies, which are extrapolated from a Gaussian smearing of 0.2 eV. Each energy had a search for lower electronic states. rev-vdW-DF2's also tested for a magnet, and the other methods have spin only where it found one. Free molecules and solids were relaxed in rev-vdW-DF2 too, in cells and meshes of their own, and each method has one cutoff for them and the slab. Atoms count as bonded within 1.22 times the sum of their covalent radii plus 0.1 Å, and hollows of different stacking aren't told apart. Wavenumbers are with the slab held still, so by the reduced mass the stretch of a bond to one of its atoms is too low, by up to about half where that atom is much the lighter.", "search": "The learned potential PET-MAD relaxed 32 starts, which were made by docking it at random sites. Another learned potential relaxed 48 more starts. DFT relaxed 5 of the proposed structures.", "known_errors": ["Against 9 binding energies of H, O and small molecules on Ru, Rh and Ir, derived from measurements, the mean absolute error was 0.33 eV (29% of the mean size) in rev-vdW-DF2, 0.49 (43%) in r²SCAN+rVV10, 0.33 (29%) in optB88-vdW and 0.29 (25%) in RPBE. In rev-vdW-DF2, all of them were too strong. RPBE's error is mostly that of NH₃ and two alkanes, which it binds too weakly or not at all. In rev-vdW-DF2, 7 differences between them of over 0.2 eV (0.61 on average) were 25% off, and 100% had the right sign. So rev-vdW-DF2 missed our pass mark (0.2 eV and 25%, with differences under 50% off and 85% right in sign). Trends between faces are barely tested. No measured case had a halogen, a precursor or a large ligand, or was on Mo or a compound.", "A random 75 early fragments were searched again, about three times as hard and from another seed. In rev-vdW-DF2 that found a state over 0.1 eV lower (3% of a mean formation energy) in 6 of them, by at most 0.8 eV. The larger ones among them had had about 50 to 65 starts on PET-MAD, where later ones have 112."], "formation_energy_eV": {"reaction": "0.5 H2(g) → H*", "rev-vdW-DF2": -0.56, "r²SCAN+rVV10": -0.68, "optB88-vdW": -0.52, "RPBE": -0.43, "range": "0.25 eV, 46% of their mean size (0.16 eV without RPBE)", "signs": "agree"}, "in_rev-vdW-DF2": {"bonded": "H to 2 Rh", "bonds_to_the_slab_Å": {"H1–Rh(s)": [1.76, 1.76]}, "bader_charge_e": -0.18, "work_function_eV": {"clean": 5.15, "with_it": 5.25}, "d_band_centre_of_the_bonded_atoms_when_clean_eV": -1.6, "largest_move_of_a_slab_atom_Å": 0.03, "wavenumbers_cm-1": "288 1037 1288", "poses_and_their_eV_above_it_on_the_structures_mesh": [["H to 2 Rh", 0.0], ["H to 3 Rh", 0.06], ["H to 2 Rh", 0.09], ["H to 3 Rh", 0.1]], "structure_Å": "H1 0.00 0.00 1.08; Rh(s) -1.31 0.53 0.03; Rh(s) 0.78 -1.18 0.03"}, "run_times": ["a search for a fragment's poses with the learned potential PET-MAD (73 atoms): 53 s on 16 vCPUs (AMD EPYC).", "relaxations with a learned potential, and not DFT (73 atoms): 4 s on one shared H100.", "rev-vdW-DF2 relaxation of a slab, 6 runs (72 to 73 atoms): 34 to 116 s each on 16 vCPUs (AMD EPYC, Intel Xeon).", "rev-vdW-DF2 single point on a slab, with a search for lower electronic states, 4 runs (72 to 73 atoms): 15 to 287 s each on 16 vCPUs (AMD EPYC).", "r²SCAN+rVV10 single point on a slab, with a search for lower electronic states, 2 runs (72 to 73 atoms): 139 to 181 s each on 16 vCPUs (AMD EPYC, Intel Xeon).", "optB88-vdW single point on a slab, with a search for lower electronic states, 2 runs (72 to 73 atoms): 33 to 61 s each on 16 vCPUs (AMD EPYC).", "RPBE single point on a slab, with a search for lower electronic states, 2 runs (72 to 73 atoms): 38 to 39 s each on 16 vCPUs (AMD EPYC).", "rev-vdW-DF2 force constants of an adsorbate by finite differences in the DFT code (73 atoms): 101 s on 16 vCPUs (AMD EPYC)."]}